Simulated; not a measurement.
{"formula": "K2YNb5O15", "space_group": "Cmmm", "property": "band gap", "method": {"name": "HSE06, without phonons or spin–orbit coupling, but for the values that name the coupling", "program": "dft", "known_error": "In our tests on 25 oxides of early transition metals to which it gave 2 to 4 eV, HSE06 missed the measured gap, mostly an edge of absorption, by 0.4 eV on average, and was usually too wide."}, "notes": ["HSE06's band edges were sought on its k-mesh, at points where the ground state's bands lie at or near their edges, and where its own levels pointed to a narrower gap. So a place that symmetry doesn't fix is usually taken from those bands, and is only rough.", "Coordinates of k are in the reciprocal axes of the conventional cell."], "structure": {"cell": {"a": 10.312, "b": 15.271, "c": 3.918}, "sites": [["K", "4i", 0, 0.2995, 0], ["Y", "2a", 0, 0, 0], ["Nb", "2c", 0.5, 0, 0.5], ["Nb", "8q", 0.1891, 0.1296, 0.5], ["O", "2b", 0.5, 0, 0], ["O", "4f", 0.25, 0.25, 0.5], ["O", "4h", 0.128, 0, 0.5], ["O", "4j", 0, 0.1617, 0.5], ["O", "8p", 0.1639, 0.1162, 0], ["O", "8q", 0.1346, 0.4073, 0.5]], "relaxed_in": "r²SCAN", "starting_structure": "a calculated one from the Materials Project"}, "values": {"band_gap_eV": 3.09, "gap_type": "indirect", "valence_top_at": "zone-boundary point k = (0, 1, 0.5)", "conduction_bottom_at": "near k = (0.54, 0, 0)", "least_direct_gap_eV": 3.83, "least_direct_gap_at": "near k = (0.49, 0, 0)", "band_gap_with_spin_orbit_eV": 3.09}, "ground_state": {"method": "r²SCAN", "program": "dft", "energy_above_hull_meV_per_atom": 17, "band_gap_eV": 2.16, "magnetic_order": "none"}, "notes_on_the_results": {"notes": ["Spin–orbit coupling doesn't change the gap in r²SCAN on this structure, and so is taken not to change HSE06's."]}, "run_times": {"this_property": ["HSE06 single point with band energies (23 atoms, 54 k-points, bands at 7 k-points): 44 s on 16 vCPUs (AMD EPYC).", "r²SCAN+SOC single point with band energies (23 atoms, 40 k-points, with a search for the band edges over many further k-points): 17 s on 16 vCPUs (AMD EPYC).", "Together these used 16 vCPU-minutes.", "Of these, the runs added for a study of the band edges with spin–orbit coupling (methods run: r²SCAN+SOC) used 4.5 vCPU-minutes.", "A calculation may also rest on runs that weren't added for it."]}}